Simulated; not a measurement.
{"formula": "BaSrBi", "space_group": "F-43m", "property": "plasma frequency and Fermi velocity", "method": {"name": "r²SCAN+rVV10", "program": "The DFT code and BoltzTraP2 26.3.1", "known_error": "In our tests on 28 metals, its plasma frequencies missed the measured ones by 13% in the median and were mostly too high, most of all in the magnets Fe and FeSn, at 1.7 and 2.6 times the measured."}, "notes": ["BoltzTraP2 interpolated the bands from 72 irreducible k-points. The sums over the Fermi surface are at 300 K, without spin–orbit coupling. The plasma frequency is Drude's, unscreened. All electrons are taken to have one mean free path λ, which isn't calculated. Correlations that make electrons heavier are left out."], "caution": "The crystal's structure or ground state is in some doubt; see the notes after the results.", "structure": {"cell": {"a": 8.137}, "sites": [["Ba", "4a", 0, 0, 0], ["Sr", "4b", 0.5, 0.5, 0.5], ["Bi", "4c", 0.25, 0.25, 0.25]], "relaxed_in": "r²SCAN+rVV10", "starting_structure": "a calculated one from the Open Quantum Materials Database"}, "values": {"plasma_frequency_eV": 2.93, "rms_fermi_velocity_1e5_m_per_s": 5.22, "resistivity_times_mean_free_path_1e-16_ohm_m2": 30.6}, "ground_state": {"method": "r²SCAN+rVV10", "program": "dft", "energy_above_hull_meV_per_atom": 118, "magnetic_order": "none"}, "notes_on_the_results": {"notes": ["On their own k-mesh, these sums have 0.54 states per eV and atom at the Fermi level.", "The remaining notes are on the crystal's structure and ground state.", "The crystal lies 118 meV per atom above another structure of this formula, one from our own calculations in space group I4/mmm."]}, "run_times": {"this_property": ["r²SCAN+rVV10 single point with band energies, 3 runs (3 atoms, 7×7×7 k-mesh): from 7 s (bands at 29 k-points) to 17 s (bands at 320 k-points) on 4 vCPUs (Intel Xeon), summing to 35 s.", "BoltzTraP2, band interpolation and Boltzmann transport, 2 runs (3 atoms, 3 bands): 3 s (29 irreducible k-points) and 3 s (72 irreducible k-points) on 4 vCPUs (AMD EPYC).", "Together these used 2.7 vCPU-minutes."]}}